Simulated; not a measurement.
{"formula": "Rb3Tl3CuCl8", "space_group": "C2/m", "property": "magnetic ground state among collinear orders", "method": {"name": "r²SCAN+U+rVV10 (U = 3 eV on Cu)", "program": "dft", "known_error": "It can choose the wrong order, or give one to a crystal that really has none, and on three antiferromagnets of divalent Cu in our tests, r²SCAN with a U made the strongest coupling 1.3 to 1.9 times the measured one. Its competing phases and elements may have used any of our builds. Put on one zero, their energies agreed within 0.13 meV per atom in nine of ten, but about one magnetic run in fifty ended in another state."}, "notes": ["The moments are spins alone, and a site's is that within a sphere whose radius is about 0.4 of its atom's shortest bond.", "A label such as Cl2 counts that element's sites, in the structure's order.", "The values with spin–orbit coupling rest on a further run, with no atom moved and the spins started along c. All the others leave it out.", "In our tests on five chlorides and bromides, the gap in r²SCAN with a U was up to 1.5 eV too narrow.", "Where Cu is beyond divalent, the gap and the moments can be false: r²SCAN with a U gave both to LaCuO₃, whose films are paramagnetic metals (Wang et al., arXiv:2504.07369, 2025)."], "caution": "Some of these results are doubtful; see the notes after them.", "structure": {"cell": {"a": 15.315, "b": 9.006, "c": 8.906, "beta": 124.49}, "sites": [["Rb", "2a", 0, 0, 0], ["Rb", "4f", 0.25, 0.25, 0.5], ["Tl", "2d", 0, 0.5, 0.5], ["Tl", "4e", 0.25, 0.25, 0], ["Cu", "2b", 0, 0.5, 0], ["Cl", "4i", 0.2509, 0, 0.248], ["Cl", "4i", 0.3178, 0, 0.8195], ["Cl", "8j", 0.002, 0.2963, 0.7948]], "relaxed_in": "r²SCAN+U+rVV10 (U = 3 eV on Cu)", "starting_structure": "a calculated one from the Alexandria database"}, "values": {"magnetic_order": "ferromagnetic", "kind_of_order_is_decided_in_this_method": false, "net_moment_μB_per_formula_unit": 1.0, "magnetisation_T": 0.023, "site_moments_μB": {"Cu": 0.65, "Cl2": 0.07, "Cl3": 0.03}, "with_spin_orbit": {"sizes_of_spin_moments_μB": {"Cu": 0.65}, "net_spin_moment_μB_per_formula_unit": 1.0}, "without_it_on_the_same_k_points": {"sizes_of_spin_moments_μB": {"Cu": 0.65}, "net_spin_moment_μB_per_formula_unit": 1.0}, "list_of_orders": [{"order": "spins opposed in all of the Cu–Cu pairs at 8.88 Å and none at 8.91 Å", "energy_meV_per_magnetic_atom": -0.2}, {"order": "spins opposed in all of the Cu–Cu pairs at 8.88 Å and all at 8.91 Å", "energy_meV_per_magnetic_atom": -0.2}, {"order": "spins opposed in half of the Cu–Cu pairs at 8.88 Å and none at 8.91 Å", "energy_meV_per_magnetic_atom": -0.2}, {"order": "spins opposed in half of the Cu–Cu pairs at 8.88 Å and all at 8.91 Å", "energy_meV_per_magnetic_atom": -0.1}, {"order": "parallel spins", "energy_meV_per_magnetic_atom": 0}]}, "ground_state": {"method": "r²SCAN+U+rVV10", "program": "dft", "energy_above_hull_meV_per_atom": 84}, "notes_on_the_results": {"notes": ["By their coarse meshes of k-points, the list's energies can be several meV off.", "The magnetic order is undecided, since the lowest states are too close to rank with confidence. One of them has opposed spins and no net moment, and the values are for another. The spins lie 8.9 Å or more apart and hardly couple, so they would be paramagnetic at all but the lowest temperatures.", "No state is clearly lower than this one, of those found from seven collinear starts. The list's distances and energies, per Cu, are from rougher runs with fewer k-points, on the structure relaxed from parallel spins. With the full k-points, and relaxed only where that promised a gain, the best other state lies 0.2 meV per Cu lower. That is so slight that parallel spins are shown by convention. The gap depends on the order: in r²SCAN+U+rVV10 and on the same k-points, another state, with opposed spins and no net moment, has a gap that is 0.07 eV wider. The list leaves out further states, from 0.0 up.", "The electrons with a U may settle in several states, and this is the lowest that a search found in this cell."]}}